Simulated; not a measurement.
{"formula": "La3ZnGa2", "space_group": "P4/mmm", "property": "orbital make-up of the electronic states", "method": {"name": "r²SCAN, with Löwdin's projections of the states", "program": "our DFT code", "known_error": "In our tests on 61 crystals, our DFT code and VASP agreed within 0.05 eV on a centre and 1 point on a share nine times in ten, but another choice of orbitals often changes a share by 10 to 60% of itself, and typically moves a centre by 0.1 eV, or by 0.3 for an early metal's d and 0.7 for a metal's p."}, "notes": ["Our DFT code projects the states on free atoms' orbitals, made orthogonal by Löwdin's method, and our own script averages over energy, so counts and shares are approximate.", "A shell's centre is the mean energy of the middle 80% of its filled states, over all its element's atoms, and its marks are the means around their 10% and 90% points. Its count includes its share of the bonds, so a formally empty shell has one too.", "In our tests against measurement (in arXiv:1505.05245 and arXiv:2007.11150), r²SCAN put the d states of Zn and Cd 1.6 to 3.2 eV too high.", "Energies are from the Fermi level, and states are counted down to −12 eV, or −17 for La 5d, Zn 3d, Ga 4s and Ga 4p. A shell may have gaps between its marks, so its centre is a mean and needn't be a level. Weight in a distant band can pull a mark far out, and the centre too.", "Densities of states are of both spins, and are converged to about 5%, except beside narrow peaks and in dips. Those at the Fermi level are averaged over about 0.1 eV, so beside a steep edge they take in its tail.", "The rest of the states lies in shells that aren't named, such as most elements' outer s, or in no orbital, as between the atoms. Most metals' empty p shells aren't projected on, so their neighbours' counts and shares take in part of that weight.", "The d shell of La is wide enough to take in part of the neighbours' states, so its weight in the filled states and at the Fermi level can be too high.", "The f shell of La is empty in the free atom, so its count is mixed in from other states, and its weight in the filled states and at the Fermi level depends much on the projection."], "caution": "The crystal's structure or ground state is in some doubt; see the notes after the results.", "structure": {"cell": {"a": 3.735, "c": 11.516}, "sites": [["La", "1a", 0, 0, 0], ["La", "2g", 0, 0, 0.3327], ["Zn", "1d", 0.5, 0.5, 0.5], ["Ga", "2h", 0.5, 0.5, 0.1717]], "relaxed_in": "r²SCAN", "starting_structure": "a calculated one from the Alexandria database"}, "values": {"filled_shells": {"La 5d": {"electrons_per_atom": 2.3, "centre_eV": -1.73, "lower_mark_eV": -5.4, "upper_mark_eV": -0.2}, "La 4f": {"electrons_per_atom": 0.2, "centre_eV": -0.9, "lower_mark_eV": -3.5, "upper_mark_eV": -0.1}, "Zn 3d": {"electrons_per_atom": 9.9, "centre_eV": -7.17, "lower_mark_eV": -7.2, "upper_mark_eV": -7.1}, "Ga 4s": {"electrons_per_atom": 1.2, "centre_eV": -5.82, "lower_mark_eV": -6.5, "upper_mark_eV": -4.1}, "Ga 4p": {"electrons_per_atom": 1.9, "centre_eV": -1.33, "lower_mark_eV": -3.2, "upper_mark_eV": -0.2}}, "states_at_the_fermi_level_per_eV_per_atom": 0.76, "mean_states_per_eV_per_atom_in_ranges_from_the_fermi_level": {"−1.5 to 0 eV": 0.8, "−0.3 to 0 eV": 1.01, "0 to 0.3 eV": 0.67, "0 to 1.5 eV": 1.03}, "shares_at_the_fermi_level_percent": {"La 5d": 58, "Ga 4p": 22, "La 4f": 8, "Ga 4s": 2, "the rest": 11}, "states_at_the_fermi_level_per_eV_per_atom_of_its_element": {"La 5d": 0.88, "La 4f": 0.12, "Zn 3d": 0.013, "Ga 4s": 0.042, "Ga 4p": 0.5}}, "ground_state": {"method": "r²SCAN", "program": "our DFT code", "energy_above_hull_meV_per_atom": 50, "magnetic_order": "none"}, "notes_on_the_results": {"notes": ["Within 1.5 eV of the Fermi level the density of states, per eV and atom and averaged over about 0.1 eV, is highest (1.94) at +1.05 eV. Within 1.5 eV of the Fermi level it is lowest (0.23) at +0.45 eV.", "The remaining notes are on the crystal's structure and ground state.", "Another structure of this formula, one from Alexandria in space group P-3m1, lies 8 meV per atom below the crystal."]}, "run_times": {"this_property": ["Our DFT code, r²SCAN single point with density of states (6 atoms, 300 k-points, 1,944-point k-mesh for the density of states): 32 s on 4 vCPUs (AMD EPYC)."]}}